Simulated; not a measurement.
{"formula": "Fe3NiAs8", "space_group": "P2/m", "property": "band gap", "method": {"name": "HSE06, without phonons or spin–orbit coupling", "program": "dft", "known_error": "In our tests HSE06 closed several narrow gaps, of up to 0.3 eV, and an optical one of 0.75 eV. A zero can also be false where the real crystal has a lower symmetry."}, "notes": ["The run keeps the crystal's symmetry, so it could miss a gap that needs orbitals or charges to order.", "The remaining notes are on the crystal's structure and ground state.", "r²SCAN puts the magnetic metals Cr, Fe and Co too low in energy beside many of their compounds, so one that has been made can seem unstable, most of all where that element is among its competing phases.", "r²SCAN can give a metal moments that are too large, or that the real one lacks, and can choose the wrong order."], "caution": "The crystal's structure or ground state is in some doubt; see the notes after the results.", "values": {"band_gap_eV": 0.0}, "structure": {"cell": {"a": 5.187, "b": 3.019, "c": 11.913, "beta": 90.11}, "sites": [["Fe", "1a", 0, 0, 0], ["Fe", "2n", 0.4986, 0.5, 0.7479], ["Ni", "1c", 0, 0, 0.5], ["As", "2m", 0.1835, 0, 0.3148], ["As", "2m", 0.1866, 0, 0.8168], ["As", "2n", 0.3198, 0.5, 0.0691], ["As", "2n", 0.3214, 0.5, 0.5691]], "relaxed_in": "r²SCAN", "starting_structure": "a calculated one from the Materials Project"}, "ground_state": {"method": "r²SCAN", "program": "dft", "energy_above_hull_meV_per_atom": 3, "band_gap_eV": 0.0, "magnetic_order": "ferrimagnetic", "kind_of_order_is_decided_in_this_method": false}, "notes_on_the_results": {"notes": ["Neither spin has a gap at the Fermi level in HSE06.", "HSE06's result is from a start with a U on the d or f orbitals (but none in the result), which ends 9 meV per atom below the usual start, with no atom moved.", "The remaining notes are on the crystal's structure and ground state.", "The magnetic order is undecided, since the lowest states are too close to rank with confidence."]}, "run_times": {"this_property": ["HSE06 single point with band energies, 2 runs (12 atoms, 84 k-points, bands at 10 k-points, spin-polarised): 2.2 to 2.3 min each on 16 vCPUs (AMD EPYC).", "HSE06 single point (12 atoms, 84 k-points, spin-polarised): 2.4 min on 16 vCPUs (AMD EPYC).", "Together these used 1.8 vCPU-hours."]}}